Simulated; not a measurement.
{"step": "cyclo[C(CH2)CHCHCHCH]* → cyclo[C(CH)CHCHCHCH]* + H*", "face": "Ir(211)", "about": "Part of a network of reactions for the thermal atomic layer deposition of Ir on itself. The slab was cut from the crystal at rev-vdW-DF2's lattice (a = 3.859 Å), and is 8.5 Å thick, with its lowest 50% of atoms held. It has (111) terraces three atoms wide, between (100) steps. In rev-vdW-DF2's tests of this slab with Cl, CO and an adatom, a finer k-mesh than the energies' moved an energy of adsorption by up to 0.008 eV (0.4%), a wider cell (where the site was the same) by 0.009 eV (0.5%), and more held layers by 0.02 eV (1.2%), where the percentages are of those energies' mean size.", "method": "Plane-wave PAW DFT in our DFT code. rev-vdW-DF2 made the structures and vibrations, from starts that learned potentials proposed, and r²SCAN+rVV10, optB88-vdW and RPBE are single points on those structures. optB88-vdW is close kin to rev-vdW-DF2, so their agreement shows little, and RPBE has no dispersion, so it binds large fragments too weakly. A star marks what is adsorbed. Each fragment is alone in its cell on a clean face, where a film that grows is crowded and rough. Energies are electronic, with no zero-point energy unless they say so. The slab is Ir72, with its lowest 36 atoms held, in a cell of 1.09 nm² by 25 Å, with a dipole correction. Its k-mesh is 2×2 shifted for structures and 3×3 shifted for energies, which are extrapolated from a Gaussian smearing of 0.2 eV. Each energy had a search for lower electronic states. rev-vdW-DF2's also tested for a magnet, and the other methods have spin only where it found one. Wavenumbers are with the slab held still, so by the reduced mass the stretch of a bond to one of its atoms is too low, by up to about half where that atom is much the lighter. Reactants and products are each at their lowest found, and apart, from runs that aren't among those timed here. Free molecules and solids were relaxed in rev-vdW-DF2 too, in cells and meshes of their own, and each method has one cutoff for them and the slab. Atoms count as bonded within 1.22 times the sum of their covalent radii plus 0.1 Å, and hollows of different stacking aren't told apart.", "search": "The learned potential PET-MAD began 18 scans and 40 guesses with the bonds half made, and refined the lowest, which it also tried at 24 other places. Another learned potential climbed from 32 copies of the lowest tops. DFT tried 4 of the lowest paths, and a lower one may exist. Moves between sites and conformers are taken to be faster than the step. One calculator jumped between all these structures, which is the likely cause of any warning on its trajectory's energy.", "known_errors": ["Against 15 barriers of small molecules on Ru, Rh, Ir and NiAl, derived from measurements (three are those of functionals that match molecular beams, one of them RPBE), the mean absolute error was 0.41 eV (46% of the mean size) in rev-vdW-DF2, 0.50 (55%) in r²SCAN+rVV10, 0.35 (39%) in optB88-vdW and 0.16 (18%) in RPBE. On average rev-vdW-DF2 put the 7 from the gas 0.56 eV (77%) too low, the 5 splittings on the surface 0.29 eV (31%) too low and the 3 recombinations 0.28 eV (22%) too high. In rev-vdW-DF2, 29 differences between them of over 0.2 eV (0.87 on average) were 58% off, and 86% had the right sign. So rev-vdW-DF2 missed our pass mark (0.2 eV and 25%, with differences under 50% off and 85% right in sign). RPBE met it. Trends between faces are barely tested. No measured case had a halogen, a precursor or a large ligand, or was on Mo or a silicide.", "A random 162 steps were searched again on PET-MAD alone, about three times as hard and from another seed. In rev-vdW-DF2 its top was over 0.1 eV lower (about 14% of a typical barrier) in 24, and that much higher in 11. Only 10 of the lower ones were converged saddles that lead to the products, and those were at most 0.5 eV lower.", "As a test of the program alone, VASP made r²SCAN+rVV10 single points on the same structures for 1099 steps of smaller fragments without spin. Its barriers differed from our DFT code's by a mean 0.004 eV (0.6% of their mean size), and by at most 0.03."], "outcome": "The top is a saddle that was converged on DFT's forces, with a negative curvature along its mode. DFT relaxations from its two sides gave the structures before and after it. Those could stop at 0.05 eV/Å, so either may be a shelf and no true minimum.", "top_above_the_reactants_eV": {"rev-vdW-DF2": 0.82, "r²SCAN+rVV10": 0.83, "optB88-vdW": 0.95, "RPBE": 0.91, "range": "0.13 eV, 15% of their mean size (0.13 eV without RPBE)"}, "top_above_the_free_molecule_eV": {"rev-vdW-DF2": -3.23, "r²SCAN+rVV10": -3.76, "optB88-vdW": -2.9, "RPBE": -1.56, "range": "2.20 eV, 77% of their mean size (0.86 eV without RPBE)", "signs": "agree"}, "reaction_energy_eV": {"rev-vdW-DF2": 0.14, "r²SCAN+rVV10": 0.05, "optB88-vdW": 0.23, "RPBE": 0.29, "range": "0.24 eV, 135% of their mean size (0.18 eV without RPBE)", "signs": "agree"}, "rates": {"about": "By transition-state theory, at kT/h over the highest in free energy of the top and the two sides, with no tunnelling, diffusion or count of equivalent paths. Where two fragments meet, a constant is per site, and is to be multiplied by both coverages. The adsorbate's atoms vibrate harmonically on a rigid slab, with imaginary modes and those under 50 cm⁻¹ raised to that, which understates the entropy of what is loosely bound.", "°C": [200, 300, 400], "forward": {"rev-vdW-DF2_zero_point_change_to_the_top_eV": -0.17, "rev-vdW-DF2_prefactor_over_the_top_at_300_°C_per_s": "3.2e+12", "log10_rate_constant_per_s": {"rev-vdW-DF2": [5.6, 6.8, 7.7], "r²SCAN+rVV10": [5.5, 6.7, 7.6], "optB88-vdW": [4.2, 5.7, 6.8], "RPBE": [4.6, 6.0, 7.0], "range": [1.4, 1.1, 0.9], "range_without_RPBE": [1.4, 1.1, 0.9]}}, "backward": {"rev-vdW-DF2_zero_point_change_to_the_top_eV": -0.03, "rev-vdW-DF2_prefactor_over_the_top_at_300_°C_per_s": "9.8e+12", "log10_rate_constant_per_s": {"rev-vdW-DF2": [6.0, 7.3, 8.1], "r²SCAN+rVV10": [4.9, 6.4, 7.4], "optB88-vdW": [5.6, 6.9, 7.9], "RPBE": [6.6, 7.8, 8.6], "range": [1.7, 1.4, 1.2], "range_without_RPBE": [1.1, 0.9, 0.7]}}, "from_the_gas": {"about": "Of an ideal gas that is trapped at every collision, and then either leaves or takes this step, on 15 sites a nm².", "collisions_per_site_and_s_at_10_Pa": [9100.0, 8300.0, 7700.0], "log10_chance_per_collision": {"rev-vdW-DF2": [0.0, 0.0, 0.0], "r²SCAN+rVV10": [0.0, 0.0, 0.0], "optB88-vdW": [0.0, 0.0, 0.0], "RPBE": [0.0, 0.0, 0.0], "range": [0.0, 0.0, 0.0], "range_without_RPBE": [0.0, 0.0, 0.0]}}}, "in_rev-vdW-DF2": {"apart": {"cyclo[C(CH2)CHCHCHCH]*": "C to 1 Ir (×5)", "cyclo[C(CH)CHCHCHCH]*": "C to 2 Ir; C to 1 Ir (×5)", "H*": "H to 2 Ir"}, "along_the_path": {"before": {"eV_against_the_top_on_the_structures_mesh": -0.74, "parting_C1–H3_Å": 1.1, "bonded": "C to 1 Ir (×5)"}, "top": {"eV_against_the_top_on_the_structures_mesh": 0.0, "parting_C1–H3_Å": 1.53, "bonded": "C to 2 Ir; H to 1 Ir; C to 1 Ir (×5)"}, "after": {"eV_against_the_top_on_the_structures_mesh": -0.5, "parting_C1–H3_Å": 2.6, "bonded": "C to 2 Ir; H to 1 Ir; C to 1 Ir (×5)"}}, "at_the_top": {"bonds_to_the_slab_Å": {"C1–Ir(s)": [2.14, 2.21], "H3–Ir(s)": [1.69], "C4–Ir(s)": [2.13], "C5–Ir(s)": [2.16], "C7–Ir(s)": [2.3], "C9–Ir(s)": [2.21], "C11–Ir(s)": [2.19]}, "own_bonds_Å": {"C1–C4": 1.5, "C4–C5": 1.45, "C5–C7": 1.47, "C7–C9": 1.43, "C4–C11": 1.52, "C9–C11": 1.5}, "bader_charge_e": -0.29, "bader_charges_e": {"C1": -0.2, "C4": -0.09, "C5": -0.09, "C7": -0.08, "C9": -0.09, "C11": -0.09}, "work_function_eV": {"clean": 5.53, "with_it": 4.63}, "d_band_centre_of_the_bonded_atoms_when_clean_eV": -2.05, "largest_move_of_a_slab_atom_Å": 0.15, "wavenumbers_cm-1": "891i 140 168 222 317 394 418 465 540 577 585 631 643 745 776 802 813 854 884 899 933 961 1034 1071 1133 1161 1208 1286 1308 1360 1840 2978 3007 3094 3100 3115", "structure_Å": "C1 0.00 0.00 1.35; H2 -0.07 -0.89 1.98; H3 1.42 0.37 1.76; C4 -0.82 1.20 1.69; C5 -0.36 2.52 2.07; H6 0.61 2.76 2.52; C7 -1.54 3.40 2.18; H8 -1.51 4.35 2.73; C9 -2.72 2.64 1.91; H10 -3.70 2.86 2.34; C11 -2.33 1.25 1.52; H12 -2.92 0.41 1.91; Ir(s) -0.59 -0.45 -0.66; Ir(s) 1.80 0.34 0.11; Ir(s) -0.20 2.24 -0.07; Ir(s) -2.41 3.85 0.10; Ir(s) -2.69 1.29 -0.64"}}, "notes": ["No barrier was sought between the gas and its adsorbed state."], "run_times": ["a search for a fragment's poses with the learned potential PET-MAD (84 atoms): 510 s on 16 vCPUs (Intel Xeon).", "a search for a step's saddles with the learned potential PET-MAD (84 atoms): 1,317 s on 16 vCPUs (Intel Xeon).", "rev-vdW-DF2 search for a saddle and its ends in our DFT code, with the learned potential PET-MAD choosing the steps, 2 runs (84 atoms): 513 to 1,913 s each on 16 vCPUs (Intel Xeon).", "rev-vdW-DF2 relaxation of a slab in our DFT code (72 atoms): 37 s on 16 vCPUs (AMD EPYC).", "rev-vdW-DF2 single point on a slab in our DFT code, with a search for lower electronic states, 3 runs (72 to 84 atoms): 23 to 419 s each on 16 vCPUs (AMD EPYC).", "r²SCAN+rVV10 single point on a slab in our DFT code, with a search for lower electronic states, 2 runs (72 to 84 atoms): 120 to 387 s each on 16 vCPUs (AMD EPYC, Intel Xeon).", "optB88-vdW single point on a slab in our DFT code, with a search for lower electronic states, 2 runs (72 to 84 atoms): 48 to 52 s each on 16 vCPUs (AMD EPYC).", "RPBE single point on a slab in our DFT code, with a search for lower electronic states, 2 runs (72 to 84 atoms): 37 to 193 s each on 16 vCPUs (AMD EPYC, Intel Xeon).", "searches for saddles and their ends with a learned potential, and not DFT (84 atoms): 22 s on one shared H100.", "rev-vdW-DF2 force constants of an adsorbate by finite differences in our DFT code, 2 runs (84 atoms): 654 to 1,687 s each on 16 vCPUs (AMD EPYC, Intel Xeon)."]}